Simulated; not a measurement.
{"material": "amorphous Hf₂Si₂O₅N₂", "defect": "Ru in place of Hf", "method": "These results are calculated by density functional theory, in the hybrid HSE06 unless a key names another functional. The film is modelled by 6 periodic cells, with no surface, which were chosen from 12 for a low energy, a wide gap and few dangling bonds. First the learned potential PET-MAD-S 1.6 quenched them from the melt at about 70 K/ps, with springs to keep hot anions from pairing. r²SCAN then aged each by keeping whichever of over 100 local disturbances lowered it, and r²SCAN+rVV10 relaxed it to zero stress. Plain r²SCAN then relaxed its atoms once more. Each site is a random Hf atom of a cell. The film only relaxes about the defect, and isn't melted or annealed with it, so an impurity that was there during growth may be bonded otherwise. Our plane-wave PAW DFT code relaxed each charge at fixed volume and spin, first in r²SCAN (500 eV) from distorted starts and from the neighbouring charges' structures, and then in HSE06 (450 eV) from the best of those, and at some sites also from the bond that two holes make in the cell with nothing added, at Γ. Spin–orbit coupling and zero-point motion are left out. Charged cells have Kumagai and Oba's correction, and vertical levels that of Gake et al., both in our own code, with the film's dielectric constants from perturbation theory in r²SCAN, at Γ in one to three of its cells. A carrier that is trapped away from the defect gets a point charge of its own, even in a neutral cell. Where such a neutral has one pair and no spin, the defect's point charge is shifted by the dipole of the ions' moves. With a distant carrier the correction is rough, and can be off by more than the error stated below.", "known_error": "In our tests, mostly on vacancies, H and main-group guests in oxides and nitrides, a site's thermodynamic level in HSE06 moved by 0.05 eV in VASP at the same structures (root mean square), by 0.2 in a cell four times as large, and by 0.2 with 60% more starts, which moved a mean of six sites by 0.1. Most hardly moved, and a few by 1 eV or more. Those starts moved HSE06's vertical levels by 0.4 eV, and formation energies in both HSE06 and r²SCAN by 0.2, apart from two sites in Si₃N₄. Where we compared them, HSE06's gaps of such cells lay from about 1.5 eV under measured ones (SiO₂ and AlN) to about 1 over (Nb₂O₅), so whether a level near an edge is in a real film's gap isn't settled.", "check_against_measurements": "We found no measured level of an identified defect in an amorphous nitride. In HSE06, eleven vertical levels in amorphous oxides were 0.9 eV from measured absorption, photoemission and detrapping energies (root mean square), which misses our bar of 0.6, though an absorption also has the attraction that these leave out. The error in a change was 1.2 eV, against 2.1 for predicting none. HSE06's thermodynamic levels in two silicate glasses failed against redox potentials in melts: under 80% of pairs were in order, and changes were worse than predicting none. A melt compensates each charge and these cells don't, and the errors follow the defect's charge, by about 1 eV for each unit.", "definitions": "A level is the Fermi level at which two relaxed charges are equal in energy, whatever barrier lies between them. A vertical level keeps the atoms of its first charge, and has no attraction between electron and hole. Each method's edges are its own highest filled and lowest empty levels of the same cell with nothing added. They can be tail states, and they and the film's own traps can lie on the miscoordinated atoms that a fast quench leaves. U is the level at which a charge gains an electron less that at which it loses one. It is given only at sites where every carrier is on or beside the defect, and the spin on the Ru changes in both steps with no bond between anions made or broken, so its mean needn't be the difference of the mean levels. A carrier counts as spread if under about half of it lies in a sphere of 15 atoms' volume. So small a cell can't hold a shallow, hydrogen-like state. A state with no unpaired electron is spin-restricted. Each method has its own state of each charge, which is the lowest that it found before any correction, except that one with a spread carrier has to be 0.7 eV lower to count, and one with a carrier trapped elsewhere 0.5 eV. Charges that weren't tried can be lower, as the film itself can trap further carriers. A bond is any contact within 0.45 Å of the covalent radii's sum that no third atom bridges at over 80°. But two cations, or two anions, that have two N or O neighbours in common count as bonded only if they share a filled orbital near the gap. Formation energies have the Fermi level at the method's own valence edge, and exchange atoms with hcp Ru and hcp Hf. They leave out what the glass itself gained, where undoing the defect shows a gain. If the Ru held all the change, its formal valence would be the charge plus 4. An atom's spin or share is that in its Voronoi cell. Where a state lists contacts between the film's cations, two that have an N or O neighbour in common appear only if they share a filled orbital near the gap. A real bond can be missing from that list.", "charges_tried": ["+2", "+1", "0", "−1", "−2"], "site": "2 of 6", "place_angstrom": [5.5, 1.24, 3.21], "bonds_of_the_Hf_that_was_there_in_r2scan": "O at 1.97, O at 2.09, N at 2.11, O at 2.21, O at 2.22, O at 2.32, O at 2.42 Å", "the_host_cells_atoms_by_number_of_bonds_in_r2scan": {"Hf": {"5": 5, "6": 8, "7": 7}, "N": {"3": 13, "4": 7}, "O": {"2": 19, "3": 27, "4": 4}, "Si": {"4": 20}}, "structure_before_relaxing_made_from_the_r2scan_host": {"lattice_angstrom": [[11.455, 0.449, -0.121], [0.453, 11.034, -0.232], [-0.119, -0.224, 11.105]], "positions_angstrom": {"Hf1": [3.42, 9.98, 8.93], "Hf2": [8.61, 2.33, 2.65], "Hf3": [7.91, 3.06, 6.14], "Hf4": [0.25, 1.92, 4.17], "Hf5": [-0.2, 7.0, 1.95], "Hf6": [10.84, 3.93, 0.81], "Hf7": [9.55, 0.52, 7.88], "Hf8": [0.76, 9.98, 2.59], "Hf9": [3.11, 8.39, 0.63], "Hf10": [9.37, 10.28, 3.95], "Hf11": [5.69, 11.09, 10.83], "Hf12": [2.98, 0.39, 5.94], "Hf13": [1.41, 6.32, 4.52], "Hf14": [6.29, 0.53, 7.94], "Hf15": [3.27, 5.1, 10.76], "Hf16": [2.29, 0.94, 0.86], "Hf17": [9.76, 4.88, 4.41], "Hf18": [0.36, 7.86, 10.0], "Hf19": [6.05, 4.34, 3.21], "N20": [8.46, 10.96, 8.68], "N21": [3.08, 7.4, 5.21], "N22": [2.16, 9.98, 4.39], "N23": [2.19, 0.65, 9.81], "N24": [6.29, 5.25, 1.44], "N25": [8.78, 5.88, 8.66], "N26": [7.44, 10.06, -0.13], "N27": [10.71, 1.06, 9.57], "N28": [4.09, 0.1, 4.29], "N29": [2.78, 10.25, 1.85], "N30": [2.93, 9.82, 6.92], "N31": [2.13, 4.4, 4.07], "N32": [8.01, 3.86, 4.06], "N33": [10.63, 3.36, 5.56], "N34": [4.58, 7.02, 0.16], "N35": [9.26, 3.08, 7.87], "N36": [-0.98, 0.41, 3.71], "N37": [7.49, 3.8, 10.07], "N38": [7.73, 6.61, -0.03], "N39": [6.3, 3.1, 7.65], "O40": [0.54, 2.04, 8.01], "O41": [11.2, 4.92, 7.79], "O42": [0.82, 2.33, 11.0], "O43": [6.53, 8.11, 1.75], "O44": [3.91, 3.89, 6.26], "O45": [6.66, 2.59, 2.12], "O46": [4.42, 1.39, 6.95], "O47": [11.1, 9.52, 8.19], "O48": [9.49, 1.88, 0.83], "O49": [5.96, 2.63, 5.14], "O50": [1.79, 2.24, 2.57], "O51": [4.78, 4.09, 9.86], "O52": [4.21, 9.72, 10.9], "O53": [8.69, 5.34, 6.08], "O54": [2.98, 4.32, 1.33], "O55": [10.85, 6.48, 3.82], "O56": [11.58, 5.56, 1.39], "O57": [7.63, 0.85, 3.7], "O58": [8.05, 1.13, 6.52], "O59": [10.55, 3.53, 2.95], "O60": [0.82, 8.05, 5.99], "O61": [8.17, 8.98, 4.8], "O62": [8.71, 8.35, 9.28], "O63": [10.08, 4.25, 10.18], "O64": [1.64, 4.99, 6.46], "O65": [6.53, 10.06, 6.5], "O66": [4.14, 8.42, 3.0], "O67": [2.09, 8.86, 9.95], "O68": [10.26, 7.17, 10.86], "O69": [8.84, 4.33, 1.4], "O70": [5.84, 1.65, 9.82], "O71": [10.96, 9.1, 3.27], "O72": [1.96, 2.2, 5.59], "O73": [1.64, 7.04, 2.75], "O74": [5.02, 5.92, 3.86], "O75": [0.81, 6.73, 8.41], "O76": [0.7, 11.24, 0.86], "O77": [10.0, 7.54, 6.67], "O78": [10.16, 10.33, -0.39], "O79": [4.31, 3.11, 3.25], "O80": [2.22, 4.58, 9.08], "O81": [7.4, 7.52, 6.89], "O82": [6.23, 10.66, 1.88], "O83": [4.2, 1.37, 1.28], "O84": [5.68, 8.14, 5.05], "O85": [5.38, 10.52, 8.83], "O86": [10.32, 10.22, 5.98], "O87": [8.74, 9.53, 2.18], "O88": [1.95, 6.81, -0.15], "O89": [0.68, 8.61, 1.0], "Si90": [4.51, 7.39, 4.28], "Si91": [2.3, 8.82, 5.71], "Si92": [6.16, 6.86, 0.78], "Si93": [6.97, 8.68, 5.82], "Si94": [10.39, 0.79, 0.0], "Si95": [8.6, 9.83, 9.92], "Si96": [8.82, 6.91, 10.03], "Si97": [7.32, 9.5, 1.47], "Si98": [8.88, 4.2, 9.13], "Si99": [0.72, 1.46, 9.56], "Si100": [10.81, 3.46, 7.26], "Si101": [5.08, 2.83, 6.51], "Si102": [8.71, 6.62, 7.13], "Si103": [3.57, 9.97, 3.29], "Si104": [2.44, 3.81, 5.62], "Si105": [7.65, 4.93, 0.45], "Si106": [1.17, 5.21, 8.08], "Si107": [10.91, 8.87, 6.72], "Si108": [6.04, 3.24, 9.4], "Si109": [2.82, 3.57, 2.73], "Ru110": [5.5, 1.24, 3.21]}}, "gap_in_hse06_ev": 4.17, "gap_in_r2scan_ev": 3.25, "levels": [{"charges": "+2/+1", "above_valence_edge_in_hse06_ev": 0.99, "below_conduction_edge_in_hse06_ev": 3.19, "above_valence_edge_in_r2scan_ev": -0.02, "notes_on_hse06": ["Here a carrier lies mainly on the film's atoms beyond the defect's first neighbours at charge +2, in a trap that the film has anyway or that the defect made."]}, {"charges": "+1/0", "above_valence_edge_in_hse06_ev": 0.45, "below_conduction_edge_in_hse06_ev": 3.72, "above_valence_edge_in_r2scan_ev": 0.05}, {"charges": "0/−1", "above_valence_edge_in_hse06_ev": 1.64, "below_conduction_edge_in_hse06_ev": 2.54, "above_valence_edge_in_r2scan_ev": 1.18}, {"charges": "−1/−2", "above_valence_edge_in_hse06_ev": 2.81, "below_conduction_edge_in_hse06_ev": 1.36, "above_valence_edge_in_r2scan_ev": 2.23}, {"charges": "+2/0", "above_valence_edge_in_hse06_ev": 0.72, "below_conduction_edge_in_hse06_ev": 3.46, "above_valence_edge_in_r2scan_ev": 0.01, "notes_on_hse06": ["Here a carrier lies mainly on the film's atoms beyond the defect's first neighbours at charge +2, in a trap that the film has anyway or that the defect made."]}], "vertical_levels": [{"from_charge": "+1", "to_charge": "0", "above_valence_edge_in_hse06_ev": 1.44, "below_conduction_edge_in_hse06_ev": 2.74}, {"from_charge": "0", "to_charge": "−1", "above_valence_edge_in_hse06_ev": 2.48, "below_conduction_edge_in_hse06_ev": 1.69}, {"from_charge": "−1", "to_charge": "0", "above_valence_edge_in_hse06_ev": 0.53, "below_conduction_edge_in_hse06_ev": 3.64}, {"from_charge": "−1", "to_charge": "−2", "above_valence_edge_in_hse06_ev": 3.67, "below_conduction_edge_in_hse06_ev": 0.51}, {"from_charge": "−2", "to_charge": "−1", "above_valence_edge_in_hse06_ev": 1.75, "below_conduction_edge_in_hse06_ev": 2.42}], "u_by_charge_in_hse06_ev": {"0": 1.19, "−1": 1.17}, "states_in_hse06": [{"charge": "+2", "unpaired_electrons": 2, "carriers": "some trapped elsewhere in the film", "lowest_of_the_charges_tried_at_fermi_levels": "below 0.72 eV", "formation_energy_in_r2scan_ev": 8.36, "correction_included_in_hse06_ev": 0.38, "bonds_of_the_added_Ru": "N at 1.85, O at 1.94, O at 1.96, O at 2.02, O at 2.02 Å", "new_bonds_between_anions": ["N34–O88 at 1.48 Å"], "atoms_with_most_spin": [{"atom": "Ru110", "spin": 1.41}, {"atom": "N28", "spin": 0.21, "from_the_added_atom_angstrom": 1.9, "bonds": "Si at 1.73, Ru at 1.85, Hf at 2.10 Å"}, {"atom": "O45", "spin": 0.12, "from_the_added_atom_angstrom": 2.0, "bonds": "Hf at 2.01, Ru at 2.02, Hf at 2.21 Å"}], "trapped_pairs": [{"what": "two holes, in a new bond", "mainly_on": [{"atom": "N34", "from_the_added_atom_angstrom": 5.8, "bonds": "O at 1.48, Si at 1.82, Hf at 2.12, Hf at 2.23 Å"}, {"atom": "O88", "from_the_added_atom_angstrom": 6.4, "bonds": "N at 1.48, Hf at 2.07, Hf at 2.19 Å"}]}], "other_minima": [{"uncorrected_energy_over_this_in_hse06_ev": 0.49, "unpaired_electrons": 2}], "unpaired_electrons_tried_in_either_method": [0, 2], "starts": {"HSE06": 4, "r²SCAN": 23}, "largest_force_ev_per_angstrom": 0.04, "relaxed_positions_of_atoms_that_moved_over_0.15_angstrom": {"Hf2": [8.47, 2.49, 2.59], "Hf3": [8.01, 2.9, 5.92], "Hf8": [0.89, 9.79, 2.69], "Hf9": [3.11, 8.5, 0.5], "Hf10": [9.47, 10.51, 4.0], "Hf11": [5.65, 11.03, 10.68], "Hf15": [3.54, 4.9, 10.76], "Hf16": [2.12, 0.96, 0.86], "Hf18": [0.06, 8.02, 9.93], "N22": [2.39, 9.93, 4.35], "N28": [4.04, 0.28, 4.03], "N32": [7.99, 4.09, 3.9], "N34": [4.58, 6.98, 0.48], "N36": [-0.52, 0.21, 3.91], "O43": [6.8, 8.19, 1.86], "O45": [6.49, 2.47, 2.2], "O46": [4.54, 1.4, 6.72], "O49": [6.04, 3.03, 5.16], "O51": [4.85, 3.88, 9.86], "O52": [4.2, 9.59, 10.74], "O57": [8.42, 1.49, 4.3], "O58": [7.93, 1.01, 6.65], "O61": [8.26, 9.12, 4.77], "O62": [8.9, 8.34, 9.32], "O64": [1.68, 5.05, 6.62], "O65": [6.41, 10.02, 6.41], "O66": [4.31, 8.41, 3.05], "O67": [1.98, 8.72, 9.82], "O70": [5.97, 1.55, 9.84], "O71": [10.62, 9.18, 2.81], "O73": [1.48, 7.45, 3.02], "O75": [0.67, 6.67, 8.66], "O76": [0.68, 11.0, 0.89], "O80": [2.16, 4.65, 9.33], "O81": [7.56, 7.65, 6.91], "O82": [5.87, 10.65, 1.7], "O83": [4.09, 1.48, 1.04], "O84": [5.9, 7.93, 5.0], "O85": [5.25, 10.55, 8.73], "O87": [8.36, 10.51, 2.35], "O88": [4.04, 7.08, -0.89], "O89": [1.01, 8.11, 0.75], "Si92": [6.34, 6.91, 0.95], "Si97": [7.22, 9.74, 1.54], "Si103": [3.68, 9.91, 3.19], "Si106": [1.13, 5.2, 8.23], "Si108": [6.16, 3.1, 9.36], "Ru110": [4.93, 1.32, 2.78]}}, {"charge": "+1", "unpaired_electrons": 1, "carriers": "on or beside the defect", "formation_energy_in_r2scan_ev": 8.34, "correction_included_in_hse06_ev": 0.06, "bonds_of_the_added_Ru": "N at 1.79, O at 1.86, O at 1.87, O at 1.96, O at 1.99 Å", "atoms_with_most_spin": [{"atom": "Ru110", "spin": 0.69}], "other_minima": [{"uncorrected_energy_over_this_in_hse06_ev": -0.22, "unpaired_electrons": 1, "carriers": "some trapped elsewhere in the film"}, {"uncorrected_energy_over_this_in_hse06_ev": 0.26, "unpaired_electrons": 1, "carriers": "some trapped elsewhere in the film"}, {"uncorrected_energy_over_this_in_hse06_ev": 0.53, "unpaired_electrons": 3}], "unpaired_electrons_tried_in_either_method": [1, 3], "starts": {"HSE06": 4, "r²SCAN": 28}, "largest_force_ev_per_angstrom": 0.04, "relaxed_positions_of_atoms_that_moved_over_0.15_angstrom": {"Hf3": [8.02, 2.9, 5.94], "Hf8": [0.85, 9.85, 2.59], "Hf10": [9.5, 10.45, 4.08], "Hf11": [5.66, 11.0, 10.7], "Hf16": [2.08, 0.94, 0.81], "N22": [2.42, 9.99, 4.33], "N28": [4.07, 0.33, 3.98], "N30": [2.9, 9.97, 6.86], "N32": [8.03, 4.06, 3.91], "N36": [-0.61, 0.28, 3.81], "O43": [6.73, 8.15, 1.84], "O45": [6.5, 2.28, 2.43], "O46": [4.53, 1.41, 6.68], "O49": [6.05, 3.06, 5.19], "O52": [4.21, 9.62, 10.75], "O57": [8.4, 1.46, 4.39], "O58": [7.94, 1.04, 6.72], "O61": [8.27, 9.11, 4.86], "O71": [10.72, 9.13, 3.03], "O73": [1.61, 7.26, 2.86], "O82": [5.86, 10.64, 1.76], "O83": [4.07, 1.46, 1.11], "O87": [8.36, 10.37, 2.44], "Si97": [7.2, 9.69, 1.59], "Si103": [3.67, 9.91, 3.13], "Ru110": [4.91, 1.33, 2.76]}}, {"charge": "0", "unpaired_electrons": 2, "carriers": "on or beside the defect", "lowest_of_the_charges_tried_at_fermi_levels": "above 0.72 eV and below 1.64 eV", "formation_energy_in_r2scan_ev": 8.39, "bonds_of_the_added_Ru": "N at 1.88, O at 1.92, O at 1.95, O at 2.01, O at 2.01 Å", "atoms_with_most_spin": [{"atom": "Ru110", "spin": 1.41}, {"atom": "N28", "spin": 0.2, "from_the_added_atom_angstrom": 1.9, "bonds": "Si at 1.73, Ru at 1.88, Hf at 2.07 Å"}, {"atom": "O45", "spin": 0.12, "from_the_added_atom_angstrom": 2.0, "bonds": "Ru at 2.01, Hf at 2.02, Hf at 2.22 Å"}], "other_minima": [{"uncorrected_energy_over_this_in_hse06_ev": 0.35, "unpaired_electrons": 4}], "unpaired_electrons_tried_in_either_method": [0, 2, 4], "starts": {"HSE06": 4, "r²SCAN": 22}, "largest_force_ev_per_angstrom": 0.032, "relaxed_positions_of_atoms_that_moved_over_0.15_angstrom": {"Hf2": [8.5, 2.45, 2.63], "Hf3": [7.99, 2.88, 5.92], "Hf10": [9.49, 10.47, 4.08], "N22": [2.31, 9.91, 4.36], "N28": [4.0, 0.26, 4.07], "N32": [7.99, 4.06, 3.91], "N36": [-0.63, 0.29, 3.82], "O40": [0.44, 1.93, 7.97], "O43": [6.75, 8.16, 1.84], "O45": [6.52, 2.42, 2.23], "O46": [4.49, 1.4, 6.76], "O49": [6.02, 2.94, 5.15], "O57": [8.35, 1.45, 4.34], "O58": [7.93, 1.01, 6.7], "O61": [8.25, 9.13, 4.87], "O71": [10.74, 9.11, 3.06], "O73": [1.61, 7.17, 2.85], "O82": [5.92, 10.67, 1.81], "O83": [4.1, 1.5, 1.15], "O87": [8.42, 10.34, 2.42], "Si97": [7.22, 9.7, 1.59], "Ru110": [4.96, 1.32, 2.86]}}, {"charge": "−1", "unpaired_electrons": 3, "carriers": "on or beside the defect", "lowest_of_the_charges_tried_at_fermi_levels": "above 1.64 eV and below 2.81 eV", "formation_energy_in_r2scan_ev": 9.57, "correction_included_in_hse06_ev": 0.22, "bonds_of_the_added_Ru": "N at 1.93, O at 1.96, O at 2.04, O at 2.09, O at 2.23 Å", "atoms_with_most_spin": [{"atom": "Ru110", "spin": 2.33}, {"atom": "N28", "spin": 0.17, "from_the_added_atom_angstrom": 1.9, "bonds": "Si at 1.70, Ru at 1.93, Hf at 2.00 Å"}, {"atom": "O83", "spin": 0.13, "from_the_added_atom_angstrom": 2.2, "bonds": "Hf at 1.96, Hf at 2.05, Ru at 2.23 Å"}], "other_minima": [{"uncorrected_energy_over_this_in_hse06_ev": 0.02, "unpaired_electrons": 1}, {"uncorrected_energy_over_this_in_hse06_ev": 0.43, "unpaired_electrons": 1}], "unpaired_electrons_tried_in_either_method": [1, 3, 5], "starts": {"HSE06": 3, "r²SCAN": 19}, "largest_force_ev_per_angstrom": 0.017, "relaxed_positions_of_atoms_that_moved_over_0.15_angstrom": {"Hf2": [8.5, 2.45, 2.63], "Hf3": [7.98, 2.91, 5.92], "Hf10": [9.48, 10.47, 4.07], "N23": [2.04, 0.58, 9.73], "N28": [4.01, 0.16, 4.17], "N32": [8.0, 4.07, 3.92], "N36": [-0.67, 0.31, 3.81], "O40": [0.41, 1.9, 7.95], "O43": [6.74, 8.17, 1.84], "O45": [6.55, 2.47, 2.22], "O46": [4.5, 1.43, 6.77], "O49": [6.03, 3.04, 5.19], "O57": [8.34, 1.46, 4.36], "O58": [7.91, 1.04, 6.7], "O61": [8.23, 9.14, 4.88], "O67": [2.13, 8.75, 9.85], "O71": [10.73, 9.12, 3.06], "O82": [5.9, 10.67, 1.8], "O83": [4.04, 1.56, 0.93], "O87": [8.41, 10.34, 2.41], "Si97": [7.2, 9.71, 1.58], "Ru110": [4.97, 1.3, 2.94]}}, {"charge": "−2", "unpaired_electrons": 2, "carriers": "on or beside the defect", "lowest_of_the_charges_tried_at_fermi_levels": "above 2.81 eV", "formation_energy_in_r2scan_ev": 11.8, "correction_included_in_hse06_ev": 0.76, "bonds_of_the_added_Ru": "N at 2.00, O at 2.04, O at 2.17, O at 2.25, O at 2.38 Å", "atoms_with_most_spin": [{"atom": "Ru110", "spin": 1.74}], "other_minima": [{"uncorrected_energy_over_this_in_hse06_ev": 0.78, "unpaired_electrons": 4}], "unpaired_electrons_tried_in_either_method": [0, 2, 4], "starts": {"HSE06": 2, "r²SCAN": 26}, "largest_force_ev_per_angstrom": 0.018, "relaxed_positions_of_atoms_that_moved_over_0.15_angstrom": {"Hf3": [7.94, 2.87, 5.93], "Hf10": [9.47, 10.45, 4.09], "Hf11": [5.6, 11.31, 10.88], "Hf16": [2.24, 0.86, 0.73], "Hf18": [0.46, 7.73, 10.0], "Hf19": [5.95, 4.21, 3.17], "N23": [2.0, 0.55, 9.66], "N26": [7.33, 10.2, 0.01], "N27": [10.56, 1.02, 9.65], "N32": [7.94, 4.03, 3.98], "N36": [-0.67, 0.33, 3.8], "O40": [0.34, 1.84, 7.93], "O41": [11.27, 4.78, 7.84], "O43": [6.69, 8.21, 1.83], "O45": [6.64, 2.43, 2.17], "O47": [11.16, 9.43, 8.3], "O52": [4.04, 9.94, 10.93], "O57": [8.33, 1.42, 4.38], "O58": [7.9, 1.01, 6.73], "O61": [8.22, 9.15, 4.94], "O62": [8.56, 8.38, 9.4], "O65": [6.38, 9.99, 6.62], "O67": [2.19, 8.73, 9.87], "O71": [10.72, 9.13, 3.06], "O78": [10.02, 10.33, -0.21], "O82": [5.81, 10.78, 1.86], "O83": [3.93, 1.75, 0.77], "O86": [10.43, 10.26, 6.1], "O87": [8.33, 10.32, 2.49], "Si95": [8.48, 9.85, 10.07], "Si97": [7.09, 9.78, 1.61], "Si99": [0.57, 1.37, 9.52], "Ru110": [5.5, 1.18, 3.52]}}]}